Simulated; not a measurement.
{"formula": "InI", "space_group": "Cmcm", "property": "an insulator's onset of absorption, refractive index and limiting solar efficiency", "method": {"name": "an absorption spectrum, starting from the crystal as relaxed in r²SCAN+rVV10", "program": "dft", "settings": {"gap": "own", "wavelength": 589, "thickness": 500}, "run_in": "r²SCAN+rVV10", "by_quantity": ["optical gap: r²SCAN+rVV10 with independent particles and r²SCAN+rVV10's gap, where absorption reaches 1 per μm; by direct transitions alone, 0.24 eV above the indirect gap", "birefringence: r²SCAN+rVV10 with independent particles and r²SCAN+rVV10's gap, at long wavelengths; in size", "electronic permittivity: r²SCAN+rVV10 with independent particles and r²SCAN+rVV10's gap; a mean over directions", "refractive index: r²SCAN+rVV10 with independent particles and r²SCAN+rVV10's gap, at long wavelengths; a mean over directions"], "in_general": "Direct transitions are summed as independent particles, usually on r²SCAN's bands, and all are moved by one shift, to the chosen method's least direct gap. Excitons, local fields, phonons and spin–orbit coupling are left out. Abbe numbers are typically a quarter too high, and absorption near the edge is often only half the measured. The DFT code gives the shifted dielectric function and the gap's transitions, from few k-points, since it interpolates by k·p theory. Our own scripts work out the absorption, indices, Kane energy and a film's limiting efficiency under NREL's ASTM G173 spectrum."}, "notes": ["If p, d or f levels of I form a band edge, spin–orbit coupling mixes them, which can shrink the spread between polarisations."], "values": {"photon_energy_at_which_absorption_reaches_1_per_μm_in_eV": "1.47 (by direct transitions alone, 0.24 eV above the indirect gap)", "height_of_the_onset_of_absorption_above_the_band_gap_in_eV": 0.24, "Kane_energy_of_the_transition_across_the_least_direct_gap_in_eV": 2.65, "spread_of_the_onset_of_absorption_between_polarisations_in_eV": 0.62, "absorption_coefficient_at_589_nm_in_per_μm": 9.63, "limiting_solar_efficiency_of_a_film_500_nm_thick_in_%": 24.7, "refractive_index_at_589_nm": 3.99, "refractive_index_at_589_nm_if_that_lies_below_the_direct_gap": null, "long-wave_refractive_index_by_independent_particles": 3.06, "electronic_permittivity_by_independent_particles": 9.37, "birefringence_at_589_nm": 0.779, "birefringence_at_589_nm_if_that_lies_below_the_direct_gap": null, "long-wave_birefringence_by_independent_particles": 0.261, "Abbe_number": null}, "structure": {"cell": {"a": 4.831, "b": 12.653, "c": 4.711}, "sites": [["In", "4c", 0, 0.0995, 0.25], ["I", "4c", 0, 0.353, 0.25]], "relaxed_in": "r²SCAN+rVV10", "starting_structure": "a measured one from the Crystallography Open Database"}, "notes_on_the_results": {"notes": ["Optical spectrum by independent particles, in the DFT code with r²SCAN+rVV10, without excitons, local fields, phonons or spin–orbit coupling. The least direct gap is the same as in r²SCAN+rVV10, 1.40 eV. The band gap in r²SCAN+rVV10 is 1.23 eV, and without phonons nothing is absorbed between the two.", "The transition across r²SCAN+rVV10's least direct gap, at a point near k = (0, 1, 0.31), is allowed: its Kane energy 2|p|²/m is 2.65 eV, as a mean over polarisations (0.00 along a, 0.00 along b and 8.0 along c).", "Averaged over polarisations, absorption reaches 1 per μm (10⁴ cm⁻¹) at 1.47 eV, which is 0.24 eV above the band gap of 1.23 eV, and 10 per μm at 2.11 eV. At 589 nm (2.10 eV) it is 9.6 per μm.", "Some polarisation reaches 1 per μm at 1.41 eV, and at 2.03 eV all of them do, a spread of 0.62 eV. By axis, it is first reached at 2.01 eV along a, 2.03 eV along b and 1.41 eV along c.", "Up to 8 eV, the mean ε₂ has peaks of 15 at 2.8 eV and 15 at 4.2 eV.", "With the ions held, the mean permittivity is 9.37 in the static limit, for a long-wave index of 3.06 and a birefringence of 0.261. At 589 nm the mean refractive index is 3.99 (3.63 along a, 3.97 along b and 4.41 along c), with a birefringence of 0.779. That photon's energy lies above the direct gap, so the index there is the real part of a complex one, and can change fast with the wavelength. The mean index rises by 0.5184 from 656 to 486 nm, for an Abbe number of 5.8, which doesn't count, since the crystal absorbs at or near those wavelengths.", "Sunlight (AM1.5G) offers 38.7 mA/cm² above the band gap of 1.23 eV, of which a film 500 nm thick on a mirror, with no reflection at its front, absorbs 29.1 by direct transitions. With only the radiative loss of a perfect absorber with that gap, the film's efficiency would be 24.7%."]}, "run_times": {"this_calculation": ["r²SCAN+rVV10 single point with independent-particle optics, 2 runs (4 atoms, 120 k-points): 10 s (1 k-point for the optics, 8 empty bands) and 97 s (26 empty bands) on 4 vCPUs (Intel Xeon)."]}}